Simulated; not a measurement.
{"property": "capture of carriers at a defect's level", "host": "Hf₀.₅Zr₀.₅O₂ in hafnia's polar orthorhombic form, with Hf and Zr in alternate (001) planes", "formula": "HfZrO4", "space_group": "Pc", "defect": "Ga on a site of Hf next to N on a site of O", "symbol": "Ga_Hf–N_O", "level": "(+2/+1)", "lies_on": "site 4 of O's 4 kinds (2 Hf and 2 Zr at a mean 2.19 Å in the crystal)", "method": "Every value is calculated by DFT, and not measured, in our plane-wave PAW DFT code. Each is under its method's name: the screened hybrid HSE06; DD-r²SCAN, which is r²SCAN with a share of 1/ε∞ = 0.205 of unscreened exact exchange; the middle-range hybrid HISS; or plain r²SCAN, whose gap is too narrow. The cell has 144 sites, on r²SCAN's lattice, with one mean-value k-point and smooth cutoffs centred on 510 eV (HSE06 and HISS) and 540 eV (DD-r²SCAN and r²SCAN). Each charge's start came from a search of many sites, shapes and spins in r²SCAN and HSE06, on an earlier build. HSE06 relaxed those starts. To find two states that a downhill path joins, one charge's structure is then given the other charge and relaxed. Each method relaxed both states at those spins, and followed each along the line through the minima, with closed shells kept unpolarised. Lower electronic states were searched for at both minima's structures, and not at the other points. The points take a looser SCF tolerance than the default, which moved a test's energy by under 0.2 meV. Where the carrier leaves its orbital on the defect, the difference of the two curves is extended as a straight line. Levels have Kumagai and Oba's correction (Phys. Rev. B 89, 195205), and count from that method's own band edges. The ions beyond the cell are added, as a second vibration that a point charge displaces, to the relaxation energies, Huang–Rhys factors, light, barriers and cross-sections. Cross-sections follow Alkauskas, Yan and Van de Walle (Phys. Rev. B 90, 075202), on each method's anharmonic curves. All take HSE06's electron–phonon coupling with the bands within 26 meV of the edge, uncorrected for the cell's charge, and a point charge's Sommerfeld factor at HSE06's harmonic mean mass. That analysis is by our own code. There is no spin–orbit coupling, dispersion term, vibrational entropy or narrowing of the gap by vibrations.", "lab_check": {"result": "This kind missed most of the marks that were set before it was compared with measurements. Only its levels passed. The figures are HSE06's, mostly for Si, Ge and GaN, and no gate oxide or silicon nitride was checked.", "levels": "Passed in HSE06 and DD-r²SCAN, and missed in the other two. 55 of 57 were found, and missed by 0.13 eV on average (10% of the gap), and by up to 0.67. DD-r²SCAN's missed by 0.13, HISS's by 0.18 and r²SCAN's by 0.28. Differences within a host missed by 0.14 eV, which is 90% of their mean size, though those over 0.2 eV had the right sign in 93% of pairs. The only three in oxides (Ga₂O₃ and ZnO) were all about 0.4 eV too shallow (34 to 71% of their depth). HSE06's gaps of GaN and AlN are 8% too narrow, and the other hybrids' 5 to 16% too wide. Oxides' gaps may be further off.", "relaxation_energies": "Missed. 20 were too large by 0.17 eV on average (53% of the measured mean), as an offset and not a factor, and the other hybrids' were larger still. In GaN about 0.07 eV of that comes from how the measured ones are defined. Changes within a host were good to 28%, and those over 0.1 eV had the right sign in 96% of pairs. Ten phonon energies were 37% too low, largely as they leave out the ions beyond the cell.", "light": "Missed. All 16 energies were too low, by 0.45 eV on average (17%; DD-r²SCAN's missed by 12% and HISS's by 11%) and by up to 1.3 in ZnO, though changes over 0.2 eV within a host all had the right sign. Ten widths in GaN were within 11% on average, but their order was unreliable.", "cross_sections": "Missed badly. 30 of 44 got a value. The 16 that release under three times their relaxation energy were off by a median factor of 10, and by up to 10⁵. The other 14 were off by a median factor of about 6,000, and by up to 10¹⁰ or more, nearly all too low, as were all 7 at attractive centres.", "barriers": "Missed. The cross-sections' own had a value for only 11, which missed by 0.02 eV on average, or as much as their size. Of the 16 classical barriers on the curves, 8 were under 0.1 eV, and the rest were 0.12 to 2.3 eV. So a high barrier or a small cross-section here doesn't show that the real capture is slow."}, "known_error": "A random sample, of 69 levels of 25 defects, was repeated in HSE06 in a cell about twice as large, at one k-point. In gaps over 2 eV the levels moved by 0.3% of the gap on average, the relaxation energies by 1.5% of their mean and the barriers by 5% of theirs. In narrower gaps those were 1.3%, 7% and 27%, the last mostly in a few cases. Cross-sections typically moved under twofold, but at worst by over 10⁵ (in Ge). By the later, fuller set of those repeats, about one in nine distances between the minima, and one in seven Huang–Rhys factors, moved by 10% or more. Searching 26 crossings in all coordinates changed their barriers by about 20% of their mean, and lowered 5 by over 0.1 eV. In a small cell, VASP's HSE06 repeated 172 sums of the two relaxation energies to 0.3% of their mean in the wider gaps, and to 0.5% in the narrower. In one more it ended in another electronic state, and was 55% higher. A barrier that rests on an extended curve is rough. Searching 61 defects again, with three times the random moves, found a lower state at 7 of their 183 stable charges (4%).", "definitions": "Q is the mass-weighted distance along the straight line from the higher charge's minimum (x = 0) to the lower's (x = 1). A charge's relaxation energy is its energy at the other's structure above its own minimum. Its phonon energy is from the cell's curvature along Q about that minimum, and its Huang–Rhys factor counts the phonons in its relaxation. A barrier on the curves is the least classical energy at which the two states meet, with the carrier at its band's edge. Tunnelling or a crossing off the line can make a real activation energy far lower, and a repulsive centre's field adds to it. Marcus's is (released − λ)²/4λ, for the mean relaxation energy λ, where the two are within twofold. A capture is inverted if it releases more than the final charge's relaxation energy. Light's energies are vertical ones, between the level and that band's edge. They're given where they lie in the gap and both charges keep the carrier on the defect, and don't show that it glows. A width is at half height, for a Gaussian. It takes one vibration along the line for all those in the cell, and so is narrower than they would give wherever soft and stiff ones both take part. A cross-section is for direct capture by many phonons alone, into one final structure, and is the coefficient over √(3kT/m), with the density-of-states mass. It leaves out capture through excited or hydrogen-like states, other vibrations, Auger capture and light, so a real one can be far larger. The carrier is taken to be in its band, though many oxides trap holes by themselves. A host's atom between the sites, with an empty site beside it, has sometimes just swung aside by about 1 Å, with its bonds whole. A small v is a vacancy.", "notes_with_values_in_HSE06_unless_they_name_another_method": ["In this host HSE06 traps a hole with no defect, about 0.35 eV from its band's edge. So a defect binds one only by as much as its level is deeper than that.", "Some of these results are doubtful; see the notes after them."], "band_gap_eV": {"HSE06": 5.62, "DD-r²SCAN": 6.33, "HISS": 6.49, "r²SCAN": 4.47}, "level_above_valence_band_eV": {"HSE06": 4.63, "DD-r²SCAN": 5.0, "HISS": 5.31, "r²SCAN": 1.64}, "distance_between_the_minima_u½Å": {"HSE06": 3.35, "DD-r²SCAN": 3.39, "HISS": 3.35, "r²SCAN": 7.69}, "longest_move_of_an_atom_Å": {"HSE06": 0.24, "DD-r²SCAN": 0.24, "HISS": 0.24, "r²SCAN": 0.81}, "part_of_each_relaxation_energy_from_ions_beyond_the_cell_eV": 0.29, "states": [{"charge": 2, "net_spin_μB": 0, "structure_in_HSE06": "One Ga lies 0.53 Å from a 7-fold site of Hf, with 4 O at 1.84 to 2.03 Å and 1 N at 1.96 Å. One N lies between the sites, with 2 O at 1.42 to 1.44 Å, 1 Ga at 1.96 Å and 2 Zr at 2.44 to 2.81 Å. A 4-fold site of O is empty, 2.50 Å from the Ga and 1.55 Å from the N. Those two atoms are 1.96 Å apart.", "relaxation_energy_eV": {"HSE06": 1.18, "DD-r²SCAN": 1.23, "HISS": 1.28, "r²SCAN": 2.28}, "phonon_energy_meV": {"HSE06": 25, "DD-r²SCAN": 26, "HISS": 27, "r²SCAN": 48}, "Huang_Rhys_factor": {"HSE06": 39.0, "DD-r²SCAN": 40.0, "HISS": 40.0, "r²SCAN": 45.0}}, {"charge": 1, "net_spin_μB": 1, "structure_in_HSE06": "One Ga lies 0.53 Å from a 7-fold site of Hf, with 4 O at 1.84 to 2.01 Å and 1 N at 1.95 Å. One N lies between the sites, with 2 O at 1.42 to 1.45 Å, 1 Ga at 1.95 Å and 2 Zr at 2.35 to 2.77 Å. A 4-fold site of O is empty, 2.49 Å from the Ga and 1.63 Å from the N. Those two atoms are 1.95 Å apart.", "relaxation_is_a_rough_one_from_an_extended_curve_in": "HSE06 and r²SCAN", "relaxation_energy_eV": {"HSE06": 1.0, "DD-r²SCAN": 1.01, "HISS": 1.09, "r²SCAN": 3.63}, "phonon_energy_meV": {"HSE06": 26, "DD-r²SCAN": 26, "HISS": 27, "r²SCAN": 31}, "Huang_Rhys_factor": {"HSE06": 31.0, "DD-r²SCAN": 31.0, "HISS": 33.0, "r²SCAN": 110.0}}], "electron_capture": {"reaction": "Ga_Hf–N_O(+2) + e⁻ → Ga_Hf–N_O(+1)", "centre": "attractive", "energy_released_eV": {"HSE06": 0.99, "DD-r²SCAN": 1.33, "HISS": 1.18, "r²SCAN": 2.83}, "barrier_rests_on_an_extended_curve_in": "HSE06, DD-r²SCAN, HISS and r²SCAN", "barrier_on_the_curves_eV": {"HSE06": 0.0, "DD-r²SCAN": 0.02, "HISS": 0.0}, "Marcus's_barrier_eV": {"HSE06": 0.0, "DD-r²SCAN": 0.01, "HISS": 0.0, "r²SCAN": 0.0}, "emitted_light_eV": {"DD-r²SCAN": 0.32, "HISS": 0.09}, "absorbed_light_that_frees_the_carrier_eV": {"HSE06": 2.17, "DD-r²SCAN": 2.56, "HISS": 2.46}, "doubts_on_the_cross_section": "A value over 2.4e-14 cm² passes what s-wave scattering allows at 300 K, so it only shows that the capture is very fast.", "direct_multiphonon_cross_section_at_300_K_cm²": {"HSE06": 1.2e-13, "DD-r²SCAN": 7.5e-14, "HISS": 1.2e-13}, "its_range_among_the_hybrids_in_decades": 0.2, "in_HSE06": {"coupling_eV_per_u½Å": 0.014, "coupling_taken_at": "Ga_Hf–N_O(+1)", "Sommerfeld_factor_at_300_K": 18.0, "coefficient_at_300_K_cm³_per_s": 1e-06, "cross_section_cm²": {"150 K": 2.8e-13, "450 K": 7e-14}, "its_activation_energy_near_300_K_eV": -0.03}}, "hole_capture": {"reaction": "Ga_Hf–N_O(+1) + h⁺ → Ga_Hf–N_O(+2)", "centre": "repulsive", "energy_released_eV": {"HSE06": 4.63, "DD-r²SCAN": 5.0, "HISS": 5.31, "r²SCAN": 1.64}, "barrier_on_the_curves_eV": {"HSE06": "over 2.5", "DD-r²SCAN": "over 2.5", "HISS": "over 2.5"}, "Marcus's_barrier_eV": {"HSE06": "over 2.5", "DD-r²SCAN": "over 2.5", "HISS": "over 2.5", "r²SCAN": 0.15}, "emitted_light_eV": {"HSE06": 3.44, "DD-r²SCAN": 3.77, "HISS": 4.04}, "its_width_at_0_K_eV": {"HSE06": 0.51, "DD-r²SCAN": 0.52, "HISS": 0.53}, "absorbed_light_that_frees_the_carrier_eV": {"DD-r²SCAN": 6.01, "HISS": 6.4}, "doubts_on_the_cross_section": "In HSE06 the capture releases over three times its relaxation energy, where one vibration gives far too little, and other routes usually take over.", "direct_multiphonon_cross_section_at_300_K_cm²": {"HSE06": "under 1e-24", "DD-r²SCAN": "under 1e-24", "HISS": "under 1e-24"}, "in_HSE06": {"coupling_eV_per_u½Å": 0.0057, "coupling_taken_at": "Ga_Hf–N_O(+1)", "Sommerfeld_factor_at_300_K": 0.016}}, "agreement_between_methods": {"the_level_lies": {"in the gap's upper half": "HSE06, DD-r²SCAN and HISS", "in the gap's lower half": "r²SCAN"}, "the_lower_barrier_on_the_curves_is": {"the electron's": "HSE06, DD-r²SCAN, HISS and r²SCAN"}, "the_electron's_capture_is": {"not inverted": "HSE06 and r²SCAN", "inverted": "DD-r²SCAN and HISS"}, "the_hole's_capture_is": {"inverted": "HSE06, DD-r²SCAN and HISS", "not inverted": "r²SCAN"}, "range_of_λ_among_the_hybrids_as_percent_of_its_mean": 8}, "atoms_in_HSE06": {"orbital_that_takes_the_carrier": "By Löwdin's projections at x = 0.5 and one k-point, which can make like atoms differ, it has 45% on Zr1 (mostly d), 16% on Hf1 (mostly d) and 6% on Zr2 (mostly d), and 4% on the half of the atoms that is furthest from the defect.", "bonds_and_near_distances_that_change_most_Å_from_+2_to_+1": ["Zr1–O12 2.861 → 3.197", "Hf1–Zr1 3.70 → 3.43", "Zr1–O11 2.043 → 2.166", "O8–Zr6 2.587 → 2.466", "Zr5–O7 2.146 → 2.032", "Zr1–N1 2.440 → 2.348", "Zr1–O10 2.089 → 2.177"], "columns": "atom | place at x = 0, in Å from the defect's middle | move to x = 1, in Å | moments at x = 0 and 1, in μB | Bader charges likewise", "nearest_atoms": ["Ga1 | 0.42 0.56 -1.22 | -0.01 0.00 0.00 | 0.00 0.01 | 1.97 1.96", "N1 | 0.52 -0.03 0.65 | 0.05 0.10 0.02 | 0.00 0.04 | -0.23 -0.25", "O1 | 0.91 1.13 1.37 | 0.08 0.11 -0.02 | 0.00 0.02 | -0.92 -0.93", "O2 | 1.70 -0.85 0.70 | 0.05 0.09 -0.04 | 0.00 0.01 | -0.94 -0.95", "O3 | -0.46 2.15 -1.49 | -0.01 0.00 0.00 | 0.00 0.00 | -1.35 -1.35", "O4 | 1.49 -0.90 -1.95 | 0.00 -0.01 0.00 | 0.00 0.00 | -1.38 -1.38", "O5 | 2.13 1.51 -1.48 | 0.00 -0.01 -0.01 | 0.00 0.00 | -1.36 -1.36", "O6 | -1.17 -0.54 -1.84 | 0.01 0.01 -0.03 | 0.00 0.01 | -1.39 -1.39", "Hf1 | -2.24 -1.99 -0.73 | 0.05 0.03 0.05 | 0.00 0.20 | 2.76 2.64", "O7 | -1.56 -2.75 1.09 | -0.11 -0.14 0.03 | 0.00 0.04 | -1.39 -1.41", "O8 | -3.30 -0.74 0.56 | -0.10 -0.06 0.02 | 0.00 0.01 | -1.39 -1.41", "Zr1 | 0.23 -2.02 2.03 | -0.12 0.12 -0.17 | 0.00 0.41 | 2.71 2.40", "Zr2 | -2.59 0.59 1.99 | -0.02 -0.03 -0.04 | 0.00 0.07 | 2.73 2.70", "O9 | -1.15 -0.57 3.01 | -0.01 0.03 0.01 | 0.00 0.01 | -1.40 -1.41", "Zr3 | 2.92 0.53 2.01 | 0.02 0.00 0.01 | 0.00 0.01 | 2.74 2.73", "O10 | 1.53 -0.89 3.20 | 0.00 -0.01 -0.04 | 0.00 0.01 | -1.38 -1.38", "Zr4 | 0.06 3.16 1.87 | 0.01 0.01 0.01 | 0.00 0.00 | 2.76 2.75", "O11 | -0.48 -2.93 3.71 | -0.01 0.02 -0.04 | 0.00 0.01 | -1.36 -1.38", "Zr5 | -2.49 -4.53 1.83 | -0.02 -0.05 0.02 | 0.00 0.02 | 2.76 2.74", "Zr6 | -5.15 -1.94 1.91 | 0.00 0.00 -0.01 | 0.00 0.00 | 2.75 2.74", "O12 | 2.10 -3.53 3.58 | 0.05 -0.06 0.07 | 0.00 0.00 | -1.39 -1.38"]}, "curves_in_HSE06": {"columns": "x | Q in u½Å | the cell's energy in eV above its own minimum, of Ga_Hf–N_O(+2) | of Ga_Hf–N_O(+1). Brackets mark a point that the curve leaves out, as one charge's electrons are changing their state there or before it, and a dash one that wasn't obtained.", "points": ["-1.74 | -5.83 | 2.611 | –", "-1.28 | -4.29 | 1.403 | –", "-0.84 | -2.80 | 0.599 | –", "-0.40 | -1.34 | 0.137 | (0.859)", "0.00 | 0.00 | 0.000 | (0.647)", "0.25 | 0.84 | 0.055 | 0.418", "0.50 | 1.68 | 0.220 | 0.202", "0.75 | 2.52 | 0.499 | 0.053", "1.00 | 3.35 | 0.895 | 0.000", "1.41 | 4.73 | 1.802 | 0.159", "1.79 | 6.00 | 2.935 | 0.615", "2.17 | 7.28 | 4.373 | 1.412", "2.57 | 8.61 | 6.160 | 2.609"]}, "host_crystal": {"primitive_cell_Å": ["0.0000 5.0511 0.0000", "-0.0077 0.0000 5.0781", "5.2654 0.0000 -0.0080"], "supercell_matrix": [[-2, 1, -1], [1, -2, -1], [-1, -2, 1]], "nearest_image_Å": 12.5, "means_over_directions_in_r²SCAN": {"optical_permittivity": 4.88, "static_permittivity": 23.6, "mean_longitudinal_optical_phonon_meV": 83}, "masses_of_one_band_and_valley_in_HSE06": {"electron": {"density_of_states": 1.8, "harmonic_mean": 1.8}, "hole": {"density_of_states": 2.5, "harmonic_mean": 1.7}}}, "notes_on_the_results": {"notes_with_values_in_HSE06_unless_they_name_another_method": ["In Ga_Hf–N_O(+2), N has left its site.", "At the other charge's structure Ga_Hf–N_O(+2) has a lower electronic state than the one whose values are given: by 0.12 eV in r²SCAN (net spin 0 μB).", "This Ga_Hf–N_O(+1) lies 2.59 eV above the lowest that was found at that charge, which lies on site 2 of O's 4 kinds (2 Hf and 1 Zr at a mean 2.11 Å in the crystal). The level between the two charges' lowest states, which needs a change of site, is at 2.04 eV from the valence band's edge.", "In Ga_Hf–N_O(+1), N has left its site.", "In DD-r²SCAN and r²SCAN the carrier changes its orbital on the defect between the minima. The curves keep to one orbital, so barriers beyond that change are less sure.", "In r²SCAN an atom ended over 0.25 Å from its start, so the values are for another structure than HSE06's.", "In r²SCAN an atom moves by over 0.6 Å, so one straight vibration describes the change only roughly."]}, "run_times": ["HSE06 relaxation and search for lower electronic states in our DFT code, 4 runs (144 atoms): 30 to 52 s each on one H100.", "HSE06 in our DFT code: both charges' relaxations, the points of both curves, and the searches for lower electronic states (144 atoms): 205 s on one H100.", "HSE06 relaxation of the perfect supercell, and band edges in the primitive cell, in our DFT code (144 atoms): 24 s on one H200.", "HSE06 electron–phonon couplings with the band edges in our DFT code (144 atoms): 158 s on one H100.", "DD-r²SCAN in our DFT code: both charges' relaxations, the points of both curves, and the searches for lower electronic states (144 atoms): 297 s on one H100.", "DD-r²SCAN relaxation of the perfect supercell, and band edges in the primitive cell, in our DFT code (144 atoms): 24 s on one H200.", "HISS in our DFT code: both charges' relaxations, the points of both curves, and the searches for lower electronic states (144 atoms): 271 s on one H100.", "HISS relaxation of the perfect supercell, and band edges in the primitive cell, in our DFT code (144 atoms): 34 s on one H200.", "r²SCAN in our DFT code: both charges' relaxations, the points of both curves, and the searches for lower electronic states (144 atoms): 1,555 s on 32 vCPUs (Intel Xeon 6975P-C).", "r²SCAN relaxation of the perfect supercell, and band edges in the primitive cell, in our DFT code (144 atoms): 17 s on 32 vCPUs (AMD EPYC)."]}